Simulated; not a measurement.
{"formula": "Ru2HfGa", "space_group": "P4/mmm", "property": "Mössbauer parameters", "of": {"nucleus": "99Ru"}, "method": {"name": "r²SCAN", "program": "dft", "known_error": "In our tests its isomer shifts missed 11 measured ones by 0.06 mm/s on average, of a range of 1.9."}, "notes": ["The parameters are for atoms at rest. Velocities are for the γ ray of 89.4 keV. The coupling is eQVzz, for the excited level's tabulated quadrupole moment Q of +231 mb (Stone, IAEA, INDC(NDS)-0833, 2021).", "The isomer shift is against Ru metal, from the density at the nucleus by a straight line that is fitted to the measured shifts of 11 sites. Four of those are complex ions, which we calculated in salts of our own choice. We haven't compared this nucleus's calculated couplings with measured ones.", "Spin–orbit coupling is left out, which can move the gradients at and beside Hf. In our tests it moved some heavy elements' by next to nothing, and Bi's in Bi₂Se₃ by over half."], "values": {"sites": {"Ru": {"isomer_shift_mm_per_s": -0.39, "quadrupole_coupling_mm_per_s": -0.44, "Vzz_1e21_V_per_m2": -5.73, "asymmetry": 0.52, "Vzz_axis": "at right angles to c"}}}, "structure": {"cell": {"a": 4.341, "c": 3.203}, "sites": [["Ru", "2e", 0, 0.5, 0.5], ["Hf", "1a", 0, 0, 0], ["Ga", "1c", 0.5, 0.5, 0]], "relaxed_in": "r²SCAN", "starting_structure": "a calculated one from the Open Quantum Materials Database"}, "ground_state": {"method": "r²SCAN", "program": "dft", "energy_above_hull_meV_per_atom": 9, "magnetic_order": "none"}, "notes_on_the_results": {"notes": ["By Löwdin's projections, Ru's d orbitals hold 7.49 electrons, and dxy + dx²−y² − (dxz + dyz)/2 − dz² is −0.03, with z along the axis of Vzz. These counts move charge from anions to cations, so they compare only between sites with like neighbours, and to about 0.03 electron. A positive imbalance makes Vzz more positive, but uneven p orbitals, which aren't counted, often outweigh it."]}, "run_times": {"this_property": ["r²SCAN single point with electric field gradients (4 atoms, 16,200 k-points): 19 s on 16 vCPUs (AMD EPYC).", "r²SCAN single point with electric field gradients (4 atoms, 6,656 k-points): 24 s on 4 vCPUs (AMD EPYC).", "r²SCAN single point (4 atoms, 3,388 k-points): 23 s on 4 vCPUs (AMD EPYC).", "Together these used 8.2 vCPU-minutes."]}}